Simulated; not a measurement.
{"formula": "Sr2Sb3", "space_group": "P2_1/c", "property": "Bader charges", "method": {"name": "r²SCAN+rVV10, with Bader's analysis of the density", "program": "our DFT code", "known_error": "In our tests on over 100 crystals, our DFT code's and VASP's mean charges of an element differed by 0.01 e in the median, and by about 0.3 e at most, in perchlorates, where our DFT code's match a calculation with all the electrons."}, "notes": ["Sites are numbered by element in the order of the structure's list, and are given only where an element's atoms differ by 0.05 e or more.", "A Bader charge is not an oxidation state: in a salt it's usually smaller, and in an alloy it also counts how the atoms share the space.", "Our own script averages the atoms' charges, and gives any maximum of the density on a bond between two like atoms of a non-metal or metalloid to those atoms.", "The values leave out spin–orbit coupling."], "caution": "The crystal's structure or ground state is in some doubt; see the notes after the results.", "structure": {"cell": {"a": 6.687, "b": 12.99, "c": 15.247, "beta": 90.2}, "sites": [["Sr", "4e", 0.0084, 0.2223, 0.2434], ["Sr", "4e", 0.2466, 0.1266, 0.9949], ["Sr", "4e", 0.2535, 0.6239, 0.0047], ["Sr", "4e", 0.4894, 0.529, 0.2465], ["Sb", "4e", 0.0289, 0.0296, 0.6635], ["Sb", "4e", 0.0902, 0.546, 0.6548], ["Sb", "4e", 0.2346, 0.116, 0.423], ["Sb", "4e", 0.2642, 0.6326, 0.4274], ["Sb", "4e", 0.4194, 0.7041, 0.659], ["Sb", "4e", 0.4671, 0.2219, 0.6586]], "relaxed_in": "r²SCAN+rVV10", "starting_structure": "a calculated one from the Materials Project"}, "values": {"mean_charges_e": {"Sr": 1.4, "Sb": -0.93}, "charges_of_unlike_sites_e": {"Sb1": -0.77, "Sb2": -0.81, "Sb3": -1.22, "Sb4": -1.2, "Sb5": -0.75, "Sb6": -0.84}, "mean_basin_volumes_Å3": {"Sr": 20.9, "Sb": 41.3}}, "ground_state": {"method": "r²SCAN+rVV10", "program": "our DFT code", "energy_above_hull_meV_per_atom": 0, "magnetic_order": "none"}, "notes_on_the_results": {"notes": ["The remaining notes are on the crystal's structure and ground state.", "An estimate puts this formula's other structure higher. It rests on a stored DFT result in our DFT code's r²SCAN, shifted by a fit to the scale of our DFT code's r²SCAN+rVV10. Only the shift depends on a structure that a learned potential relaxed.", "In r²SCAN+rVV10, a gap as narrow as this crystal's is often half the real one, or less."]}, "run_times": {"this_property": ["Our DFT code, r²SCAN+rVV10 single point with Bader charges (40 atoms, 36 k-points): 61 s on 16 vCPUs (AMD EPYC)."]}}